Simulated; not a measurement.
{"formula": "TiNbC2", "space_group": "P4/mmm", "property": "optical response and colour of a metal", "method": {"name": "r²SCAN", "program": "dft", "known_error": "In our tests on 21 metals, its reflectance near 633 nm missed the measured one by 4 percentage points in the median, but by 19 to 28 in copper, TiN and AuAl₂, and in an earlier test by 38 in VN."}, "notes": ["The spectrum is that of independent particles, without local fields or spin–orbit coupling. The free electrons' damping isn't calculated, but taken as 0.1 eV. The transitions between bands are smeared by 0.1 eV, and their lifetimes, which would smooth peaks and dips, are left out.", "A reflectance is a flat surface's at normal incidence, and the colour is that of its mirror reflection in daylight. They and ε are means over polarisations. The film is free-standing and has that mean ε, and the sunlight is AM1.5G. The sphere is far smaller than the wavelength, and a value for a range is a mean over photon energy. The dip is the lowest clear local minimum from 390 to 750 nm, and its place is only rough.", "The lowest plasmon is taken as the first energy at which ε₁ rises through zero with an ε₂ under 2, or under 5 if that zero is sharp. The strongest peak of energy loss can lie far higher. Over 8 eV ε₁ often grazes zero, so the plasmon can be many eV wide, and another zero could have counted. Its energy hasn't been tested against measurement."], "caution": "The crystal's structure or ground state is in some doubt; see the notes after the results.", "structure": {"cell": {"a": 3.123, "c": 4.401}, "sites": [["Ti", "1a", 0, 0, 0], ["Nb", "1d", 0.5, 0.5, 0.5], ["C", "1b", 0, 0, 0.5], ["C", "1c", 0.5, 0.5, 0]], "relaxed_in": "r²SCAN", "starting_structure": "a calculated one from the Open Quantum Materials Database"}, "values": {"unscreened_plasma_energy_of_free_electrons_eV": 6.07, "least_unscreened_plasma_energy_over_polarisations_eV": 6.02, "polarisation_of_plasmon_and_onset": "none, as they are those of the mean ε", "lowest_plasmon_eV": 23.05, "interband_onset_eV": null, "reflectance_percent": {"450 nm": 43, "550 nm": 36, "633 nm": 35, "650 nm": 34}, "permittivity_at_633_nm": {"ε1": 6.0, "ε2": 9.2}, "dip_in_reflectance": {"wavelength_nm": 690, "reflectance_percent": 34}, "interband_ε2": {"0.5 eV": 16, "0.75 eV": 9.6, "1 eV": 7.7, "1.25 eV": 7.6, "1.5 eV": 7.9, "2 eV": 8.7, "3 eV": 17, "5 eV": 11}, "colour_CIELAB": {"L*": 66, "a*": 1, "b*": -8, "C*": 8}, "sunlight_absorbed_by_an_opaque_piece_percent": 48, "daylight_through_a_10_nm_film_percent": 40, "width_of_hyperbolic_range_eV": 0.0, "absorption_of_a_small_sphere_in_water_um2_per_um3": {"400 to 700 nm": 9.7, "700 to 1350 nm": 11}, "mean_interband_ε2_from_800_to_2500_nm": 8.8}, "ground_state": {"method": "r²SCAN", "program": "dft", "energy_above_hull_meV_per_atom": 7, "magnetic_order": "none"}, "notes_on_the_results": {"notes": ["The free electrons' plasma energy is 6.07 eV (6.0 across c and 6.2 along c). The mean ε₁ first rises through zero at 1.54 eV, but with an ε₂ of 9.0 that is too damped to count as a plasmon. The lowest zero that is sharp, or has little loss, is the plasmon at 23.05 eV.", "Up to 8 eV, the mean ε₂ of the transitions between bands has local peaks of 22 at 3.2 eV and 11 at 7.6 eV. It is already over 1 at 0.3 eV, the lowest energy that is looked at, so no onset is given. A clear window, in which it stays under 1 just above the plasmon, is looked for only where the plasmon lies under 5 eV.", "Between 0.5 and 5 eV, a small sphere of it in water absorbs with its most prominent peak at 1.43 eV, where its cross-section for each volume is 17 μm² per μm³ and ε is −2.5 + 8.8i. By 5 eV that cross-section has risen further, to 43. The sphere's plasmon needs ε₁ near −3.5 and a small ε₂.", "From 7.40 eV to 7.53 eV, ε₁ is negative for one polarisation and positive for another, and that is the widest of several such stretches. But to count as hyperbolic it has to be larger in size than ε₂ in both, and no such range is 0.05 eV wide. Within that stretch it comes nearest at 7.44 eV, where ε is 0.45 + 8.5i across c and −0.86 + 11i along c.", "The remaining notes are on the crystal's structure and ground state.", "The crystal lies 7 meV per atom above another structure of this formula, one from our own calculations in space group I4_1/amd."]}, "run_times": {"this_property": ["r²SCAN single point with independent-particle optics (4 atoms, 1,372 k-points, 26 empty bands): 2.7 min on 4 vCPUs (AMD EPYC)."]}}